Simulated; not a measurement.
{"series": "dissociative adsorption, as the face changes (reaction: GeH₄(g) → GeH₃* + H*; crystal: AlN; cover of the other sites: none)", "what_changes": "the face", "about": "These values are gathered from the members' own records, and the series may have further members that aren't given here. A pair of members is compared in the methods that have both. The methods disagree on it if two put it in opposite orders, each by more than any stated margin, and it's otherwise too close to tell if one is within that margin. Signs are counted likewise. A percentage is null where the mean size is within the margin. Agreement between methods doesn't show that they're right.", "quantities": [{"quantity": "the barrier from the lowest earlier minimum on the surface to the saddle, in eV", "methods_and_checks": ["Plane-wave PAW DFT on slabs in the DFT code, with no zero-point terms. A learned potential proposed the structures, r²SCAN+rVV10 converged them, and any other method is a single point on those. This sort of step missed our check against measurements. Against 3 measured activation energies of hydrides' and HCl's sticking on Si(001) and Ge(001), with zero-point terms added and the lowest of our mechanisms for each, r²SCAN+rVV10 was off by 0.33 eV on average (98% of their mean size), and too low in each. On the same structures the error was 0.26 eV (77%) in HSE06-D3(BJ), 0.21 eV (62%) in rev-vdW-DF2, 0.19 eV (57%) in RPBE. An apparent activation energy of sticking is only a rough measure of the saddle's energy from the gas. RPBE has no dispersion term, so can put a state that dispersion binds, as it does a large adsorbed molecule, far too high. The methods' agreement is therefore also counted without it."], "members": [{"member": "(000-1)-2×2 with metal adatoms, at an adatom and the nearest rest atom (bare Al and bare N)", "note": "A path with no barrier was found."}, {"member": "(0001)-2×2 with metal adatoms, at an adatom and the nearest rest atom (bare Al and bare Al)", "note": "Its own record lists a doubt.", "r²SCAN+rVV10": 0.23, "HSE06-D3(BJ)": 0.22, "rev-vdW-DF2": 0.21, "RPBE": 0.18, "ωB97M-V": 0.33}, {"member": "(10-10), at two bonded surface atoms (bare Al and bare N)", "note": "Its reaction energy is for the product in which GeH₃ goes to the Al atom and H to the N atom, and its other values are for a path on which GeH₃ goes to the N atom and H to the Al atom.", "r²SCAN+rVV10": 0.3, "HSE06-D3(BJ)": 0.24, "rev-vdW-DF2": 0.32, "RPBE": 0.35, "ωB97M-V": 0.36}], "agreement": {"margin": 0.03, "all methods but RPBE": {"on_each_member's_sign": {"agree": 2, "disagree": 0}, "on_each_pair's_order": {"agree": 0, "disagree": 0, "too_close_to_tell": 1}}, "all methods": {"on_each_member's_sign": {"agree": 2, "disagree": 0}, "on_each_pair's_order": {"agree": 0, "disagree": 0, "too_close_to_tell": 1}}, "HSE06-D3(BJ) against r²SCAN+rVV10": {"on_each_member's_sign": {"agree": 2, "disagree": 0}, "on_each_pair's_order": {"agree": 0, "disagree": 0, "too_close_to_tell": 1}, "mean_difference": -0.035, "mean_absolute_difference_as_percent_of_the_mean_size": 13.2, "mean_absolute_difference_in_changes_between_members_as_percent_of_their_mean_size": 71.4}, "rev-vdW-DF2 against r²SCAN+rVV10": {"on_each_member's_sign": {"agree": 2, "disagree": 0}, "on_each_pair's_order": {"agree": 1, "disagree": 0}, "mean_difference": 0.0, "mean_absolute_difference_as_percent_of_the_mean_size": 7.5, "mean_absolute_difference_in_changes_between_members_as_percent_of_their_mean_size": 57.1}, "ωB97M-V against r²SCAN+rVV10": {"on_each_member's_sign": {"agree": 2, "disagree": 0}, "on_each_pair's_order": {"agree": 0, "disagree": 0, "too_close_to_tell": 1}, "mean_difference": 0.08, "mean_absolute_difference_as_percent_of_the_mean_size": 30.2, "mean_absolute_difference_in_changes_between_members_as_percent_of_their_mean_size": 57.1}, "RPBE against r²SCAN+rVV10": {"on_each_member's_sign": {"agree": 2, "disagree": 0}, "on_each_pair's_order": {"agree": 1, "disagree": 0}, "mean_difference": 0.0, "mean_absolute_difference_as_percent_of_the_mean_size": 18.9, "mean_absolute_difference_in_changes_between_members_as_percent_of_their_mean_size": 142.9}}}, {"quantity": "the largest rise on the whole way from the reactants to the products, any desorption included, in eV", "methods_and_checks": ["Plane-wave PAW DFT on slabs in the DFT code, with no zero-point terms. A learned potential proposed the structures, r²SCAN+rVV10 converged them, and any other method is a single point on those. This sort of step missed our check against measurements. Against 3 measured activation energies of hydrides' and HCl's sticking on Si(001) and Ge(001), with zero-point terms added and the lowest of our mechanisms for each, r²SCAN+rVV10 was off by 0.33 eV on average (98% of their mean size), and too low in each. On the same structures the error was 0.26 eV (77%) in HSE06-D3(BJ), 0.21 eV (62%) in rev-vdW-DF2, 0.19 eV (57%) in RPBE. An apparent activation energy of sticking is only a rough measure of the saddle's energy from the gas. RPBE has no dispersion term, so can put a state that dispersion binds, as it does a large adsorbed molecule, far too high. The methods' agreement is therefore also counted without it."], "members": [{"member": "(000-1)-2×2 with metal adatoms, at an adatom and the nearest rest atom (bare Al and bare N)", "note": "A path with no barrier was found. The rise from the adsorbed complex is unknown."}, {"member": "(0001)-2×2 with metal adatoms, at an adatom and the nearest rest atom (bare Al and bare Al)", "note": "Its own record lists a doubt.", "r²SCAN+rVV10": 0.23, "HSE06-D3(BJ)": 0.22, "rev-vdW-DF2": 0.21, "RPBE": 0.24, "ωB97M-V": 0.33}, {"member": "(10-10), at two bonded surface atoms (bare Al and bare N)", "note": "Its reaction energy is for the product in which GeH₃ goes to the Al atom and H to the N atom, and its other values are for a path on which GeH₃ goes to the N atom and H to the Al atom.", "r²SCAN+rVV10": 0.3, "HSE06-D3(BJ)": 0.24, "rev-vdW-DF2": 0.32, "RPBE": 0.35, "ωB97M-V": 0.36}], "agreement": {"margin": 0.03, "all methods but RPBE": {"on_each_member's_sign": {"agree": 2, "disagree": 0}, "on_each_pair's_order": {"agree": 0, "disagree": 0, "too_close_to_tell": 1}}, "all methods": {"on_each_member's_sign": {"agree": 2, "disagree": 0}, "on_each_pair's_order": {"agree": 0, "disagree": 0, "too_close_to_tell": 1}}, "HSE06-D3(BJ) against r²SCAN+rVV10": {"on_each_member's_sign": {"agree": 2, "disagree": 0}, "on_each_pair's_order": {"agree": 0, "disagree": 0, "too_close_to_tell": 1}, "mean_difference": -0.035, "mean_absolute_difference_as_percent_of_the_mean_size": 13.2, "mean_absolute_difference_in_changes_between_members_as_percent_of_their_mean_size": 71.4}, "rev-vdW-DF2 against r²SCAN+rVV10": {"on_each_member's_sign": {"agree": 2, "disagree": 0}, "on_each_pair's_order": {"agree": 1, "disagree": 0}, "mean_difference": 0.0, "mean_absolute_difference_as_percent_of_the_mean_size": 7.5, "mean_absolute_difference_in_changes_between_members_as_percent_of_their_mean_size": 57.1}, "ωB97M-V against r²SCAN+rVV10": {"on_each_member's_sign": {"agree": 2, "disagree": 0}, "on_each_pair's_order": {"agree": 0, "disagree": 0, "too_close_to_tell": 1}, "mean_difference": 0.08, "mean_absolute_difference_as_percent_of_the_mean_size": 30.2, "mean_absolute_difference_in_changes_between_members_as_percent_of_their_mean_size": 57.1}, "RPBE against r²SCAN+rVV10": {"on_each_member's_sign": {"agree": 2, "disagree": 0}, "on_each_pair's_order": {"agree": 1, "disagree": 0}, "mean_difference": 0.03, "mean_absolute_difference_as_percent_of_the_mean_size": 11.3, "mean_absolute_difference_in_changes_between_members_as_percent_of_their_mean_size": 57.1}}}, {"quantity": "the saddle's energy from the gas, in eV", "methods_and_checks": ["Plane-wave PAW DFT on slabs in the DFT code, with no zero-point terms. A learned potential proposed the structures, r²SCAN+rVV10 converged them, and any other method is a single point on those. This sort of step missed our check against measurements. Against 3 measured activation energies of hydrides' and HCl's sticking on Si(001) and Ge(001), with zero-point terms added and the lowest of our mechanisms for each, r²SCAN+rVV10 was off by 0.33 eV on average (98% of their mean size), and too low in each. On the same structures the error was 0.26 eV (77%) in HSE06-D3(BJ), 0.21 eV (62%) in rev-vdW-DF2, 0.19 eV (57%) in RPBE. An apparent activation energy of sticking is only a rough measure of the saddle's energy from the gas. RPBE has no dispersion term, so can put a state that dispersion binds, as it does a large adsorbed molecule, far too high. The methods' agreement is therefore also counted without it."], "members": [{"member": "(000-1)-2×2 with metal adatoms, at an adatom and the nearest rest atom (bare Al and bare N)", "note": "A path with no barrier was found."}, {"member": "(0001)-2×2 with metal adatoms, at an adatom and the nearest rest atom (bare Al and bare Al)", "note": "Its own record lists a doubt.", "r²SCAN+rVV10": -0.29, "HSE06-D3(BJ)": -0.5, "rev-vdW-DF2": -0.25, "RPBE": 0.24, "ωB97M-V": -0.28}, {"member": "(10-10), at two bonded surface atoms (bare Al and bare N)", "note": "Its reaction energy is for the product in which GeH₃ goes to the Al atom and H to the N atom, and its other values are for a path on which GeH₃ goes to the N atom and H to the Al atom.", "r²SCAN+rVV10": -0.26, "HSE06-D3(BJ)": -0.44, "rev-vdW-DF2": -0.17, "RPBE": 0.31, "ωB97M-V": -0.21}], "agreement": {"margin": 0.03, "all methods but RPBE": {"on_each_member's_sign": {"agree": 2, "disagree": 0}, "on_each_pair's_order": {"agree": 0, "disagree": 0, "too_close_to_tell": 1}}, "all methods": {"on_each_member's_sign": {"agree": 0, "disagree": 2}, "on_each_pair's_order": {"agree": 0, "disagree": 0, "too_close_to_tell": 1}}, "HSE06-D3(BJ) against r²SCAN+rVV10": {"on_each_member's_sign": {"agree": 2, "disagree": 0}, "on_each_pair's_order": {"agree": 0, "disagree": 0, "too_close_to_tell": 1}, "mean_difference": -0.195, "mean_absolute_difference_as_percent_of_the_mean_size": 70.9, "mean_absolute_difference_in_changes_between_members_as_percent_of_their_mean_size": null}, "rev-vdW-DF2 against r²SCAN+rVV10": {"on_each_member's_sign": {"agree": 2, "disagree": 0}, "on_each_pair's_order": {"agree": 0, "disagree": 0, "too_close_to_tell": 1}, "mean_difference": 0.065, "mean_absolute_difference_as_percent_of_the_mean_size": 23.6, "mean_absolute_difference_in_changes_between_members_as_percent_of_their_mean_size": null}, "ωB97M-V against r²SCAN+rVV10": {"on_each_member's_sign": {"agree": 2, "disagree": 0}, "on_each_pair's_order": {"agree": 0, "disagree": 0, "too_close_to_tell": 1}, "mean_difference": 0.03, "mean_absolute_difference_as_percent_of_the_mean_size": 10.9, "mean_absolute_difference_in_changes_between_members_as_percent_of_their_mean_size": null}, "RPBE against r²SCAN+rVV10": {"on_each_member's_sign": {"agree": 0, "disagree": 2}, "on_each_pair's_order": {"agree": 0, "disagree": 0, "too_close_to_tell": 1}, "mean_difference": 0.55, "mean_absolute_difference_as_percent_of_the_mean_size": 200.0, "mean_absolute_difference_in_changes_between_members_as_percent_of_their_mean_size": null}}}, {"quantity": "the adsorption energy, in eV", "methods_and_checks": ["Plane-wave PAW DFT on slabs in the DFT code, with no zero-point terms. A learned potential proposed the structures, r²SCAN+rVV10 converged them, and any other method is a single point on those. This sort of step missed our check against measurements. Against 3 measured activation energies of hydrides' and HCl's sticking on Si(001) and Ge(001), with zero-point terms added and the lowest of our mechanisms for each, r²SCAN+rVV10 was off by 0.33 eV on average (98% of their mean size), and too low in each. On the same structures the error was 0.26 eV (77%) in HSE06-D3(BJ), 0.21 eV (62%) in rev-vdW-DF2, 0.19 eV (57%) in RPBE. An apparent activation energy of sticking is only a rough measure of the saddle's energy from the gas. RPBE has no dispersion term, so can put a state that dispersion binds, as it does a large adsorbed molecule, far too high. The methods' agreement is therefore also counted without it."], "members": [{"member": "(000-1)-2×2 with metal adatoms, at an adatom and the nearest rest atom (bare Al and bare N)", "note": "Its own record lists a doubt.", "r²SCAN+rVV10": -0.61, "HSE06-D3(BJ)": -0.75, "rev-vdW-DF2": -0.52, "RPBE": -0.16, "ωB97M-V": -0.64}, {"member": "(0001)-2×2 with metal adatoms, at an adatom and the nearest rest atom (bare Al and bare Al)", "note": "Its own record lists a doubt.", "r²SCAN+rVV10": -0.53, "HSE06-D3(BJ)": -0.72, "rev-vdW-DF2": -0.46, "RPBE": 0.06, "ωB97M-V": -0.61}, {"member": "(10-10), at two bonded surface atoms (bare Al and bare N)", "note": "Its reaction energy is for the product in which GeH₃ goes to the Al atom and H to the N atom, and its other values are for a path on which GeH₃ goes to the N atom and H to the Al atom.", "r²SCAN+rVV10": -0.56, "HSE06-D3(BJ)": -0.68, "rev-vdW-DF2": -0.49, "RPBE": -0.04, "ωB97M-V": -0.57}], "agreement": {"margin": 0.03, "all methods but RPBE": {"on_each_member's_sign": {"agree": 3, "disagree": 0}, "on_each_pair's_order": {"agree": 0, "disagree": 0, "too_close_to_tell": 3}}, "all methods": {"on_each_member's_sign": {"agree": 2, "disagree": 1}, "on_each_pair's_order": {"agree": 0, "disagree": 1, "too_close_to_tell": 2}}, "HSE06-D3(BJ) against r²SCAN+rVV10": {"on_each_member's_sign": {"agree": 3, "disagree": 0}, "on_each_pair's_order": {"agree": 1, "disagree": 0, "too_close_to_tell": 2}, "mean_difference": -0.15, "mean_absolute_difference_as_percent_of_the_mean_size": 26.5, "mean_absolute_difference_in_changes_between_members_as_percent_of_their_mean_size": 87.5}, "rev-vdW-DF2 against r²SCAN+rVV10": {"on_each_member's_sign": {"agree": 3, "disagree": 0}, "on_each_pair's_order": {"agree": 1, "disagree": 0, "too_close_to_tell": 2}, "mean_difference": 0.0767, "mean_absolute_difference_as_percent_of_the_mean_size": 13.5, "mean_absolute_difference_in_changes_between_members_as_percent_of_their_mean_size": 25.0}, "ωB97M-V against r²SCAN+rVV10": {"on_each_member's_sign": {"agree": 3, "disagree": 0}, "on_each_pair's_order": {"agree": 1, "disagree": 0, "too_close_to_tell": 2}, "mean_difference": -0.04, "mean_absolute_difference_as_percent_of_the_mean_size": 7.1, "mean_absolute_difference_in_changes_between_members_as_percent_of_their_mean_size": 87.5}, "RPBE against r²SCAN+rVV10": {"on_each_member's_sign": {"agree": 2, "disagree": 1}, "on_each_pair's_order": {"agree": 2, "disagree": 0, "too_close_to_tell": 1}, "mean_difference": 0.52, "mean_absolute_difference_as_percent_of_the_mean_size": 91.8, "mean_absolute_difference_in_changes_between_members_as_percent_of_their_mean_size": 175.0}}}, {"quantity": "the reaction energy, in eV", "methods_and_checks": ["Plane-wave PAW DFT on slabs in the DFT code, with no zero-point terms. A learned potential proposed the structures, r²SCAN+rVV10 converged them, and any other method is a single point on those. This sort of step missed our check against measurements. Against 3 measured activation energies of hydrides' and HCl's sticking on Si(001) and Ge(001), with zero-point terms added and the lowest of our mechanisms for each, r²SCAN+rVV10 was off by 0.33 eV on average (98% of their mean size), and too low in each. On the same structures the error was 0.26 eV (77%) in HSE06-D3(BJ), 0.21 eV (62%) in rev-vdW-DF2, 0.19 eV (57%) in RPBE. An apparent activation energy of sticking is only a rough measure of the saddle's energy from the gas. RPBE has no dispersion term, so can put a state that dispersion binds, as it does a large adsorbed molecule, far too high. The methods' agreement is therefore also counted without it."], "members": [{"member": "(000-1)-2×2 with metal adatoms, at an adatom and the nearest rest atom (bare Al and bare N)", "note": "Its own record lists a doubt.", "r²SCAN+rVV10": -2.88, "HSE06-D3(BJ)": -3.12, "rev-vdW-DF2": -2.71, "RPBE": -2.54, "ωB97M-V": -2.95}, {"member": "(0001)-2×2 with metal adatoms, at an adatom and the nearest rest atom (bare Al and bare Al)", "note": "Other bonds changed too, so its value isn't this step's."}, {"member": "(10-10), at two bonded surface atoms (bare Al and bare N)", "note": "Its reaction energy is for the product in which GeH₃ goes to the Al atom and H to the N atom, and its other values are for a path on which GeH₃ goes to the N atom and H to the Al atom.", "r²SCAN+rVV10": -2.3, "HSE06-D3(BJ)": -2.53, "rev-vdW-DF2": -2.16, "RPBE": -1.7, "ωB97M-V": -2.29}], "agreement": {"margin": 0.03, "all methods but RPBE": {"on_each_member's_sign": {"agree": 2, "disagree": 0}, "on_each_pair's_order": {"agree": 1, "disagree": 0}}, "all methods": {"on_each_member's_sign": {"agree": 2, "disagree": 0}, "on_each_pair's_order": {"agree": 1, "disagree": 0}}, "HSE06-D3(BJ) against r²SCAN+rVV10": {"on_each_member's_sign": {"agree": 2, "disagree": 0}, "on_each_pair's_order": {"agree": 1, "disagree": 0}, "mean_difference": -0.235, "mean_absolute_difference_as_percent_of_the_mean_size": 9.1, "mean_absolute_difference_in_changes_between_members_as_percent_of_their_mean_size": 1.7}, "rev-vdW-DF2 against r²SCAN+rVV10": {"on_each_member's_sign": {"agree": 2, "disagree": 0}, "on_each_pair's_order": {"agree": 1, "disagree": 0}, "mean_difference": 0.155, "mean_absolute_difference_as_percent_of_the_mean_size": 6.0, "mean_absolute_difference_in_changes_between_members_as_percent_of_their_mean_size": 5.2}, "ωB97M-V against r²SCAN+rVV10": {"on_each_member's_sign": {"agree": 2, "disagree": 0}, "on_each_pair's_order": {"agree": 1, "disagree": 0}, "mean_difference": -0.03, "mean_absolute_difference_as_percent_of_the_mean_size": 1.5, "mean_absolute_difference_in_changes_between_members_as_percent_of_their_mean_size": 13.8}, "RPBE against r²SCAN+rVV10": {"on_each_member's_sign": {"agree": 2, "disagree": 0}, "on_each_pair's_order": {"agree": 1, "disagree": 0}, "mean_difference": 0.47, "mean_absolute_difference_as_percent_of_the_mean_size": 18.1, "mean_absolute_difference_in_changes_between_members_as_percent_of_their_mean_size": 44.8}}}]}